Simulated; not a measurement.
{"formula": "C13H13NO2", "space_group": "Cc", "property": "orbital make-up of the electronic states", "method": {"name": "r²SCAN+rVV10, with Löwdin's projections of the states", "program": "our DFT code", "known_error": "In our tests on 61 crystals, our DFT code and VASP agreed within 0.05 eV on a centre and 1 point on a share nine times in ten, but another choice of orbitals often changes a share by 10 to 60% of itself, and typically moves a centre by 0.1 eV, or by 0.3 for an early metal's d and 0.7 for a metal's p."}, "notes": ["Our DFT code projects the states on free atoms' orbitals, made orthogonal by Löwdin's method, and our own script averages over energy, so counts and shares are approximate.", "A shell's centre is the mean energy of the middle 80% of its filled states, over all its element's atoms, and its marks are the means around their 10% and 90% points. Its count includes its share of the bonds, so a formally empty shell has one too.", "Energies are from the valence-band top, and states are counted down to −12 eV. A shell may have gaps between its marks, so its centre is a mean and needn't be a level. Weight in a distant band can pull a mark far out, and the centre too.", "The shares of the highest filled and the lowest empty state are means over any states that are degenerate with them. Those within 0.3 eV can differ, since a flatter band nearby can outweigh that state.", "The rest of the states lies in shells that aren't named, such as most elements' outer s, or in no orbital, as between the atoms.", "The remaining notes are on the crystal's structure and ground state.", "In a crystal of molecules, the gap in r²SCAN+rVV10 was typically 35 to 45% narrower than by G₀W₀ in our tests."], "caution": "Some of these results are doubtful; see the notes after them.", "values": {"filled_shells": {"C 2p": {"electrons_per_atom": 2.8, "centre_eV": -4.75, "lower_mark_eV": -9.1, "upper_mark_eV": -1.1}, "H 1s": {"electrons_per_atom": 0.7, "centre_eV": -5.21, "lower_mark_eV": -9.4, "upper_mark_eV": -2.2}, "O 2p": {"electrons_per_atom": 4.6, "centre_eV": -2.95, "lower_mark_eV": -7.2, "upper_mark_eV": -0.3}, "N 2p": {"electrons_per_atom": 3.4, "centre_eV": -4.55, "lower_mark_eV": -10.1, "upper_mark_eV": -0.1}}, "shares_within_0.3_eV_of_the_valence_band_top_percent": {"N 2p": 35, "O 2p": 32, "C 2p": 24, "H 1s": 7, "the rest": 3}, "shares_within_0.3_eV_of_the_conduction_band_bottom_percent": {"C 2p": 78, "O 2p": 10, "N 2p": 5, "H 1s": 1, "the rest": 6}, "shares_of_the_highest_filled_state_percent": {"N 2p": 35, "C 2p": 28, "O 2p": 28, "H 1s": 6, "the rest": 3}, "shares_of_the_lowest_empty_state_percent": {"C 2p": 78, "O 2p": 9, "N 2p": 5, "H 1s": 1, "the rest": 6}}, "structure": {"cell": {"a": 7.069, "b": 16.252, "c": 8.561, "beta": 101.01}, "sites": [["C", "4a", 0, 0.0382, 0], ["C", "4a", 0.0105, 0.1872, 0.7966], ["C", "4a", 0.0345, 0.4048, 0.9088], ["C", "4a", 0.1502, 0.1199, 0.2715], ["C", "4a", 0.1884, 0.1605, 0.9134], ["C", "4a", 0.1964, 0.0769, 0.0035], ["C", "4a", 0.2146, 0.1378, 0.4319], ["C", "4a", 0.2288, 0.3639, 0.4383], ["C", "4a", 0.2782, 0.0901, 0.1779], ["C", "4a", 0.3067, 0.323, 0.3052], ["C", "4a", 0.4066, 0.1251, 0.5005], ["C", "4a", 0.451, 0.357, 0.6921], ["C", "4a", 0.4703, 0.0777, 0.248], ["H", "4a", 0.014, 0.016, 0.5768], ["H", "4a", 0.043, 0.2403, 0.7286], ["H", "4a", 0.0709, 0.4449, 0.6767], ["H", "4a", 0.1129, 0.162, 0.5004], ["H", "4a", 0.1238, 0.4112, 0.3887], ["H", "4a", 0.1851, 0.4127, 0.9627], ["H", "4a", 0.1543, 0.3175, 0.4961], ["H", "4a", 0.2208, 0.2115, 0.9983], ["H", "4a", 0.2069, 0.2781, 0.2413], ["H", "4a", 0.2873, 0.0339, 0.9531], ["H", "4a", 0.3064, 0.1624, 0.8478], ["H", "4a", 0.4566, 0.1395, 0.625], ["H", "4a", 0.4298, 0.4801, 0.3808], ["O", "4a", 0.3642, 0.2998, 0.7415], ["O", "4a", 0.3938, 0.3739, 0.1998], ["N", "4a", 0.3779, 0.4005, 0.5578]], "relaxed_in": "r²SCAN+rVV10", "starting_structure": "a measured one from the Crystallography Open Database"}, "ground_state": {"method": "r²SCAN+rVV10", "program": "our DFT code", "energy_above_hull_meV_per_atom": 212, "magnetic_order": "none"}, "notes_on_the_results": {"notes": ["What a shell has below the lowest energy that is counted, as in the 2s bands of N, O and F, is left out, so its count can be short. That limit may run through a band here, so the marks and centres of N 2p may depend on it."]}, "run_times": {"this_property": ["Our DFT code, r²SCAN+rVV10 single point with density of states (58 atoms, 48 k-points, 567-point k-mesh for the density of states): 3.9 min on 16 vCPUs (Intel Xeon)."]}}